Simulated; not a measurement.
{"formula": "BaEr2ZnO5", "space_group": "Pnma", "property": "the electronic and static permittivities, Born charges and optical vibrations at Γ", "method": {"name": "the dielectric response, starting from the crystal as relaxed in r²SCAN", "program": "our DFT code", "run_in": "r²SCAN", "as_run": ["Our DFT code calculated the response to a field and the vibrations at Γ by perturbation theory in r²SCAN, for the relaxed crystal."], "by_quantity": ["birefringence: r²SCAN, of the electrons alone, at long wavelengths; in size", "refractive index: r²SCAN, of the electrons alone, at long wavelengths"], "in_general": "Perturbation theory gives the electronic permittivity and, except in most magnets, the Born charges. Where it can't take the ground state's functional, another stands in. Harmonic vibrations give the ions' part. Against measurements, r²SCAN's electronic permittivity was typically 5% off (HSE06's 2%), at worst 31% high or 66% low, and the top frequency 3%. Across 120 crystals, r²SCAN's static permittivity was typically 4% off below 20, and 21% above. Our DFT code gives the electrons' response and force constants. A repeat uses VASP. Our own scripts take slopes where runs give only forces or Berry phases, impose symmetry and sum rules, find the modes, and apply Gonze and Lee's formulas.", "caveats": ["Our PAW files hold the 4f electrons of Er in the core, as those of a trivalent ion, so its 4f moments and levels are left out unless a method treats that shell by name."]}, "notes": ["Our DFT code calculated the response to a field and the vibrations at Γ by perturbation theory in r²SCAN, for the relaxed crystal."], "values": {"electronic_permittivity": 4.19, "static_permittivity": 18.3, "refractive_index": 2.048, "birefringence": 0.018, "lowest_optical_vibration_at_Γ_in_cm⁻¹": 55, "highest_vibration_at_Γ_without_the_longitudinal_shift_in_cm⁻¹": 614, "highest_vibration_at_Γ_with_the_longitudinal_shift_in_cm⁻¹": 614}, "structure": {"cell": {"a": 12.22, "b": 5.662, "c": 7}, "sites": [["Ba", "4c", 0.1007, 0.25, 0.0776], ["Er", "4c", 0.2079, 0.25, 0.6207], ["Er", "4c", 0.4255, 0.25, 0.9008], ["Zn", "4c", 0.3492, 0.25, 0.309], ["O", "4c", 0.3984, 0.25, 0.5771], ["O", "8d", 0.0658, 0.5014, 0.6645], ["O", "8d", 0.2247, 0.0002, 0.3605]], "relaxed_in": "r²SCAN", "starting_structure": "a measured one from the Crystallography Open Database"}, "notes_on_the_results": {"notes": ["Electronic permittivity ε∞, with the ions held: 4.23 along a, 4.20 along b and 4.15 along c, with a mean of 4.19. Well below the gap and above the vibrations, the mean gives a refractive index of 2.048, and the birefringence is 0.018.", "Born charges in e, as means over directions, with their range over an element's sites: Ba +2.78, Er +3.68 to +3.79, Zn +2.07, O −2.49 to −2.42.", "Static permittivity, with the ions free and the cell held: 17.4 along a, 19.7 along b and 17.8 along c, with a mean of 18.3. Of the 14.2 that the ions add to the mean, 1.97 comes from the vibration at 279 cm⁻¹ (kinetic energy 79% O and 12% Er), 1.89 from that at 224 cm⁻¹ (90% O) and 1.83 from that at 296 cm⁻¹ (80% O and 15% Zn). The lowest vibration that adds 0.1 or more is at 74 cm⁻¹ (69% Ba and 26% Er), and adds 0.13. The polar vibrations' mean frequency, weighted by what each adds and taken over inverse squares, is 174 cm⁻¹.", "Optical vibrations at Γ, without the longitudinal shift, run from 55 to 614 cm⁻¹, and number 105. The lowest one's kinetic energy is 53% Er, 21% Ba and 17% O, and the highest one's 99% O. With the field that a long polar wave brings, the polar vibrations reach 612 cm⁻¹ at most, so the highest frequency is still the 614 of one that isn't polar."]}, "run_times": {"this_calculation": ["Our DFT code, r²SCAN DFPT Γ-point phonons, permittivity and Born charges with their ground state (36 atoms, 24 k-points, 96-point k-mesh for the field's response in a reduced basis): 18 min on 16 vCPUs (AMD EPYC)."]}}